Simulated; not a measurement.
{"formula": "Rb2Zn2AsP", "space_group": "P-6m2", "property": "point defect", "of": {"defect": "As vacancy"}, "method": {"name": "DD-RSH-CAM supercell at one k-point, with the atoms held where r²SCAN+rVV10 left them after a search in PBEsol, and corrected for its size", "program": "VASP 6.6.1, with our DFT code for the band gap and the permittivities, our DFT code for the step to the valence-band top, and pydefect 0.10.1 for the correction", "known_error": "Seven anion vacancies' levels were 0.2 eV from measured ones on average. Any check of this hybrid's levels against measurement, here or in the notes, used r²SCAN's step from the supercell's highest filled level to the valence-band top. None was repeated with the hybrid's own step, which is used here. That step is calculated in our DFT code, and is taken to be the same in VASP."}, "notes": ["Charges from +3 to −3 were calculated, in a supercell of 54 atoms whose images lie 10.8 Å apart. There, at one mean-value k-point, away from Γ, VASP relaxed 21 defect structures with PBEsol, and then, with r²SCAN+rVV10, the best at each charge that the defect held. A relaxation stops, often at its first step in the second functional, once it is predicted to gain under 4 meV more in the first or 8 meV in the second, and that gain is counted. One that runs out of steps may have up to 50 meV left. The size correction (after Kumagai and Oba) uses a static permittivity of 6.7 to 13.0 by axis."], "caution": "Some of these results are doubtful; see the notes after them.", "values": {"host_band_gap_eV": 1.42, "stable_charges": [1, 0], "further_charges_may_be_stable": true, "transition_levels": [{"charges": "+1/0", "above_valence_band_eV": null, "below_conduction_band_eV": null}]}, "structure": {"cell": {"a": 4.144, "c": 10.777}, "sites": [["Rb", "2g", 0, 0, 0.2472], ["Zn", "1c", "1/3", "2/3", 0], ["Zn", "1f", "2/3", "1/3", 0.5], ["As", "1d", "1/3", "2/3", 0.5], ["P", "1e", "2/3", "1/3", 0]], "relaxed_in": "r²SCAN+rVV10", "starting_structure": "a calculated one from the Open Quantum Materials Database"}, "ground_state": {"method": "r²SCAN+rVV10", "program": "our DFT code", "energy_above_hull_meV_per_atom": 7, "magnetic_order": "none"}, "notes_on_the_results": {"notes": ["VASP then ran DD-RSH-CAM on six of the defect's structures and on the perfect cell, with the atoms held. Those are the states that were stable in r²SCAN or might become so, and the hybrid hasn't tested any other charge. The valence-band top is the perfect cell's highest level, moved by DD-RSH-CAM's own step from its k-point to the true top, and the gap of 1.4 eV is DD-RSH-CAM's by our DFT code. The step from the perfect cell's highest filled level to the valence-band top is 0.30 eV, by two DD-RSH-CAM runs in our DFT code on r²SCAN+rVV10's structures: the perfect supercell at its one k-point, and the crystal's own cell on a k-mesh. Having only one k-point shifts that level, usually downwards through the exact exchange, and counting the step from it cancels that error. DD-RSH-CAM's share of exact exchange falls from 100% at short range to 13% at long range, which is the inverse of the crystal's electronic permittivity, and is half way between at 0.4 Å.", "As the Fermi level rises through the gap, the defect's charge goes from +1 to 0. (+1/0) isn't settled: at a charge of 0, the study in r²SCAN, with self-interaction taken out, traps its electron, and the hybrid binds it less than that study does, and by under 0.6 eV if at all, on a structure from that study. Whatever that state's energy, the charges +1 and −1 cross 1.35 eV above the valence-band top and 0.07 eV below the conduction-band bottom, so the donor level is at least that deep. It isn't known whether the defect can turn negative.", "Counting from the valence-band top, the study from r²SCAN+rVV10's energies, in HSE06's gap of 1.2 eV, has (+1/0) at 0.77 eV; (0/−1) at 0.95 eV. That puts (+1/0) 0.41 eV and (0/−1) 0.23 eV below HSE06's conduction-band bottom. That study's energy at a charge of 0 isn't plain r²SCAN's, whose self-interaction tends to spread a carrier. The trapped electron's energy is taken from its orbital, as calculated in the same structure without that carrier. Not all of that study's levels are settled.", "At a charge of +1, its 3 nearest Zn (at first 2.39 Å away) move by up to 0.2 Å outwards and 0.1 Å inwards.", "With self-interaction taken out, the study in r²SCAN traps an electron 0.41 eV from the conduction-band bottom, at a charge of 0. Methods can differ by half an eV or more on such a carrier, even on one structure.", "These further numbers aren't settled. A state at a charge of 0 isn't counted, since a carrier is bound less than in r²SCAN with its self-interaction taken out. If it is counted, then by DD-RSH-CAM's own states, at +2, +1, 0, −1 and −2, (+1/0) lies 0.25 eV below the conduction-band bottom.", "The remaining notes are on the crystal's structure and ground state.", "At its size, the gap in r²SCAN+rVV10 is typically 20 to 40% too narrow, by our tests, and can be under half the real one."]}, "run_times": {"this_property": ["Our DFT code, r²SCAN DFPT permittivity and Born charges with their ground state (6 atoms, 192 k-points, 3,200-point k-mesh for the density and further k-points of its own for the field's response): 5.5 min on 4 vCPUs (Intel Xeon).", "Our DFT code, RPA@r²SCAN dielectric matrix at one q-point with its ground state (6 atoms, 4 k-points, 669 empty bands, 150 eV screening cutoff): 8 s on 16 vCPUs (Intel Xeon).", "Our DFT code, DD-RSH-CAM single point (6 atoms, 147 k-points): 37 s on 16 vCPUs (Intel Xeon).", "Our DFT code, DD-RSH-CAM's screened stand-in single point with band energies (6 atoms, 147 k-points, bands at 1 k-point): 56 s on 16 vCPUs (Intel Xeon).", "Our DFT code, r²SCAN single point, 2 runs (6 atoms): 12 s (324 k-points) and 13 s (108 k-points) on 4 vCPUs (Intel Xeon).", "Our DFT code, r²SCAN single point with band energies, 3 runs (6 atoms): from 11 s (192 k-points, bands at 3 k-points) to 33 s (192 k-points, bands at 87 k-points) on 4 vCPUs (Intel Xeon), summing to 56 s.", "Our DFT code, HSE06 single point with band energies (6 atoms, 147 k-points, bands at 1 k-point): 38 s on 16 vCPUs (Intel Xeon).", "Our DFT code, r²SCAN DFPT Γ-point phonons, permittivity and Born charges with their ground state (6 atoms, 192 k-points, 3,200-point k-mesh for the density and further k-points of its own for the field's response): 1.7 min on 16 vCPUs (Intel Xeon).", "pydefect, finite-size charge corrections, 33 runs: 2 to 3 s each on 4 vCPUs, summing to 84 s.", "Our DFT code, DD-RSH-CAM single point of the perfect supercell for the step to the valence-band top (54 atoms, 1 k-point): 21 s on 16 vCPUs (Intel Xeon).", "Our DFT code, DD-RSH-CAM single point with band edges for the step to the valence-band top (6 atoms, 147 k-points): 13 s on 16 vCPUs (Intel Xeon).", "Its runs, timed or not, include those on the perfect crystal, and the semilocal search for the defect's structures."]}}